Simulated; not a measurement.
{"formula": "Rb2Na3ReO6", "space_group": "C2/m", "property": "point defect", "of": {"defect": "Rb on Na's site", "site": ["Na", "2a", 0, 0, 0]}, "method": {"name": "HSE06 supercell at one k-point, with the atoms held where r²SCAN left them after a search in PBEsol, and corrected for its size", "program": "VASP 6.6.1, with our DFT code for the band gap and the permittivities, and pydefect 0.10.1 for the correction"}, "notes": ["An electron that might trap itself beside it wasn't sought. This Rb has no valence electron left to give once the defect's charge is 0, so at +2 the further holes are on the host's atoms. Only the nearest neighbours are listed, so longer bonds may be left out.", "The remaining notes are on the crystal's structure and ground state.", "The gap in r²SCAN is typically 20 to 30% too narrow, by our tests."], "caution": "Some of these results are doubtful; see the notes after them.", "structure": {"cell": {"a": 5.78, "b": 10.392, "c": 6.466, "beta": 115.15}, "sites": [["Rb", "4g", 0, 0.3251, 0], ["Na", "2a", 0, 0, 0], ["Na", "4h", 0, 0.1659, 0.5], ["Re", "2d", 0, 0.5, 0.5], ["O", "4i", 0.3033, 0, 0.6673], ["O", "8j", 0.2179, 0.371, 0.6952]], "relaxed_in": "r²SCAN", "starting_structure": "a calculated one from the Open Quantum Materials Database"}, "values": {"host_band_gap_eV": 3.54, "stable_charges": null, "transition_levels": [{"charges": "+2/+1", "above_valence_band_eV": null, "below_conduction_band_eV": null}, {"charges": "+1/0", "above_valence_band_eV": null, "below_conduction_band_eV": null}]}, "ground_state": {"method": "r²SCAN", "program": "our DFT code", "energy_above_hull_meV_per_atom": 43, "magnetic_order": "none"}, "notes_on_the_results": {"notes": ["Charges from +2 to −2 were calculated, in a supercell of 48 atoms whose images lie 9.6 Å apart. There, at one mean-value k-point, away from Γ, VASP relaxed 16 defect structures with PBEsol, and then, with r²SCAN, the best at each charge that the defect held. A relaxation stops, often at its first step in the second functional, once it is predicted to gain under 4 meV more in the first or 8 meV in the second, and that gain is counted. One that runs out of steps may have up to 50 meV left. The size correction (after Kumagai and Oba) uses a static permittivity of 10.0 to 17.6 by axis. Of two sites it is on the one that is lowest at a charge of 0, by 0.21 eV in PBEsol. Its other charges were started only there, and on another site its levels may differ.", "VASP then ran HSE06 on three of the defect's structures and on the perfect cell, with the atoms held. Those are the states that were stable in r²SCAN or might become so, and the hybrid hasn't tested any other charge. The valence-band top is the perfect cell's highest level, moved by r²SCAN's step from its k-point to the true top, and the gap of 3.5 eV is HSE06's by our DFT code. These values leave out spin–orbit coupling, which narrows the ground state's gap by 0.05 eV.", "The study in r²SCAN has these doubts. A hole traps itself beside it by 1.06 eV, and in the perfect crystal by 1.04 eV, so the defect hardly binds it, and the energy and levels at a charge of +1 aren't counted. The hybrid ran only on its structures, so a level beside a charge of +1 isn't settled here either.", "As the Fermi level rises through the gap, the defect's charge seems to go from +2 to +1, then 0. (+2/+1) isn't settled, and came out 0.22 eV above the valence-band top and 3.32 eV below the conduction-band bottom. (+1/0) isn't settled, and came out 0.82 eV above the valence-band top and 2.72 eV below the conduction-band bottom. No negative state was found to be stable in the gap.", "Counting from the valence-band top, the study from r²SCAN's energies, in the same gap, has (+1/0) at 1.06 eV. That study's energy at a charge of +1 isn't plain r²SCAN's, whose self-interaction tends to spread a carrier. The trapped hole's energy is taken from its orbital, as calculated in the same structure without that carrier. Not all of that study's levels are settled.", "At a charge of 0, it has 5 O at 2.63 to 3.18 Å, where Na had 5 O at 2.37 to 3.30 Å. At a charge of +1, with one unpaired electron and 89% of the atoms' spin on two O, it has 5 O at 2.63 to 3.11 Å, where Na had 5 O at 2.37 to 3.30 Å. At a charge of +2, it has 5 O at 2.54 to 2.62 Å, where Na had 4 O at 2.37 Å, and lies 0.8 Å off the site, and two O have formed a bond of 1.52 Å.", "With self-interaction taken out, the study in r²SCAN traps a hole 1.06 eV from the valence-band top, at a charge of +1. Methods can differ by half an eV or more on such a carrier, even on one structure.", "That near the valence-band top, and at so high a charge, (+2/+1) may not lie in the gap at all, given the error of the correction for the cell's size.", "HSE06 often makes so wide a gap too narrow, by a few tenths of an eV or, in the widest, by over 2 eV, so levels may lie further from one edge or both than is given, and one just inside the true gap may be missed."], "on_the_method": {"known_error": "This sort of defect wasn't checked systematically, but donors' levels deeper than 0.1 eV were 0.3 eV from measured ones on average, and anion vacancies' 0.5 eV."}}, "run_times": {"this_property": ["Our DFT code, r²SCAN single point (12 atoms, 4×4×4 k-mesh): 11 s on 4 vCPUs (Intel Xeon).", "Our DFT code, HSE06 single point (12 atoms, 4×4×4 k-mesh): 22 s on 16 vCPUs (AMD EPYC).", "Our DFT code, r²SCAN single point with band energies (12 atoms, 5×5×5 k-mesh, bands at 4 k-points): 13 s on 4 vCPUs (Intel Xeon).", "Our DFT code, r²SCAN DFPT Γ-point phonons, permittivity and Born charges with their ground state (12 atoms, 100 k-points, further k-points of its own for the field's response): 41 s on 16 vCPUs (Intel Xeon).", "pydefect, finite-size charge corrections, 19 runs: 2 to 3 s each on 4 vCPUs, summing to 48 s.", "Its runs, timed or not, include those on the perfect crystal, and the semilocal search for the defect's structures."]}}